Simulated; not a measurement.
{"property": "XPS core-level shifts at a defect", "host": "silicon", "formula": "Si", "space_group": "Fd-3m", "defect": "Al on a site of Si next to S on a site of Si", "symbol": "Al_Si–S_Si(+1)", "charge": 1, "series": ["Core-level shifts of Al in silicon", "Core-level shifts of S in silicon", "Core-level shifts of the host's atoms around a guest on a site of Si next to S on a site of Si in silicon"], "method": "Every value is calculated by DFT, and not measured, in the plane-wave PAW program VASP 6.6.1. The cell has 216 sites, on a lattice from r²SCAN in our DFT code, with one mean-value k-point, a cutoff of 320 eV and the PAW files Al_GW, S_GW and Si_GW. The start is the lowest state of this charge in an earlier search of many sites, shapes and spins, in r²SCAN and HSE06. Its relaxation is in the meta-GGA r²SCAN, as a closed shell. That state's bonds, charges and core levels are used to choose at most three atoms, within 5.5 Å of the defect. On that structure, r²SCAN, the screened hybrid HSE06 and the GGA PBEsol give each one's binding energy as the difference of two total energies (ΔSCF), without and with a whole core hole. Its electron leaves the cell, the valence electrons relax, and the atoms and the other core electrons are held. The hole has no spin, and there is no spin–orbit coupling. Such an energy holds a constant of the PAW file, so only its shift is given, from a reference in the same supercell. Our own code aligns each cell with the perfect one by its far atoms' core levels, and takes out the potential of a charged defect's images, as Kumagai and Oba's point charges (Phys. Rev. B 89, 195205) in the crystal's calculated static permittivity. The warm-ups start from neutral atoms' density, which in a charged cell draws a harmless warning from VASP's mixer (BRMIX).", "definitions": "A positive shift is to a higher binding energy. It's that between two peaks of one sample, with one Fermi level, in the limit of few defects. A defect that moves the Fermi level also moves all the peaks together, which isn't counted. A charged defect's own potential is counted, with no screening by free carriers or by a nearby defect of the other sign. The initial-state part is from the Kohn–Sham core level in the ground state, and the screening part is the rest, which is negative where the electrons screen the hole better than at the reference. The final state is the one that an SCF with a closed shell reached, and there are no satellites, widths or intensities. Few atoms lie beside a dilute defect, so a shift doesn't show that its peak could be seen. A small v is a vacancy.", "lab_check": "This method missed its lab check, whose mark was a mean miss of 25%. On 36 shifts of a host's atom with one or two known bonds changed, r²SCAN's mean miss was 0.63 eV, or 56% of the measured shifts' mean size (59% in HSE06 and 52% in PBEsol). Of the 34 that were measured at 0.3 eV or more, it gave 33 the right sign and 1 almost no shift, but it gave the smaller shift of Si–H in silicon the wrong sign. All are lines of O, C, Si, Ge or As, so no metal's line was checked, and none was measured at a lone defect in a bulk crystal. They are of the same bond at a surface, at an interface or in a film, where its strain, screening and charge differ. Our shift was too large in 13 of the 14 where our defect was charged (mostly O–H), and too small in 15 of the 22 where it was neutral. On 6 shifts between two forms of a guest, mostly in heavily doped or implanted samples, r²SCAN's mean miss was 2.55 eV (89%), with every sign right. Most of that miss is from two shifts in SiO₂ between forms of opposite charge, which it made about 2.5 times too large.", "known_error": "In our tests in r²SCAN, a cell about twice as large moved 35 shifts at 16 charged defects by a mean 0.02 eV (1.5% of their mean size) and at most 0.08, and 12 shifts at 6 neutral ones by a mean 0.04 eV (6%) and at most 0.15, at a deep defect in silicon. A cutoff of 600 eV with harder PAW files for the light elements moved 20 shifts by a mean 0.01 eV (0.7%). Like atoms' core levels in the perfect cells differ by up to 0.04 eV, and mostly by under 0.01, so a shift of under 0.1 eV means little. Searching 61 defects again, with three times the random moves, found a lower state at 7 of their 183 stable charges (4%).", "notes": ["With one k-point, atoms that should be alike beside a deep defect in silicon can differ in their places and shifts, and the most shifted of them is the one given. ", "In our tests on a few gas molecules, the frozen core of this PAW file for Al put two Al 2p shifts a mean 0.15 eV (12%) off all-electron ΔSCF's in PySCF.", "In our tests on a few gas molecules, the frozen core of this PAW file for S made S 2p shifts about 6% larger than all-electron ΔSCF's in PySCF.", "In our tests on a few gas molecules, the frozen core of this PAW file for Si made Si 2p shifts about 10% larger than all-electron ΔSCF's in PySCF with bonds to F or Cl, and about 20% with bonds to O."], "lines": [{"line": "Al 2p", "atom": "Al1", "which": "the defect's own Al", "neighbours_in_r²SCAN": "3 Si at 2.41 to 2.42 Å and 1 S at 2.49 Å", "against": "the line of Al_Si(-1) in the same crystal", "shift_eV": {"r²SCAN": 1.62, "HSE06": 1.65, "PBEsol": 1.5}, "agreement_between_methods": "The three methods agree on the sign. They span 0.15 eV, or 9% of their mean size.", "parts_in_r²SCAN_eV": {"initial_state": 1.52, "screening": 0.1}, "alignment_and_images_included_in_r²SCAN_eV": 0.43, "reference_sites_in_r²SCAN": [{"neighbours": "4 Si at 2.41 to 2.42 Å"}]}, {"line": "S 2p", "atom": "S2", "which": "the defect's own S", "neighbours_in_r²SCAN": "3 Si at 2.39 Å and 1 Al at 2.49 Å", "against": "the line of S_Si(0) in the same crystal", "note": "With the hole the lowest empty level lies only 0.19 eV in PBEsol above the highest filled one, at this k-point, and the far atoms feel only part of the charge that they do of a hole in the perfect crystal (71% in PBEsol). So some charge may have fallen towards that hole, or another final state may lie close by, and this shift is less sure. With the hole in the reference the far atoms feel only part of the charge that they do of a hole in the perfect crystal (66% in r²SCAN, 72% in HSE06 and 73% in PBEsol). So some charge may have fallen towards that hole, or another final state may lie close by, and this shift is less sure.", "shift_eV": {"r²SCAN": 1.02, "HSE06": 1.06, "PBEsol": 0.89}, "agreement_between_methods": "The three methods agree on the sign. They span 0.17 eV, or 17% of their mean size.", "parts_in_r²SCAN_eV": {"initial_state": 0.75, "screening": 0.27}, "alignment_and_images_included_in_r²SCAN_eV": 0.19, "reference_sites_in_r²SCAN": [{"neighbours": "4 Si at 2.39 to 2.49 Å"}]}, {"line": "Si 2p", "atom": "Si4", "which": "the Si whose bonds the defect changes most, or one of several such, which is on or near a site of its own, 2.4 Å from the nearest part of the defect", "neighbours_in_r²SCAN": "3 Si at 2.35 to 2.37 Å and 1 S at 2.39 Å", "against": "the line of Si in the perfect crystal", "note": "With the hole the lowest empty level lies only 0.16 eV in r²SCAN and 0.09 eV in PBEsol above the highest filled one, at this k-point, and the far atoms feel only part of the charge that they do of a hole in the perfect crystal (70% in r²SCAN and 56% in PBEsol). So some charge may have fallen towards that hole, or another final state may lie close by, and this shift is less sure.", "shift_eV": {"r²SCAN": 1.29, "HSE06": 1.4, "PBEsol": 1.14}, "agreement_between_methods": "The three methods agree on the sign. They span 0.26 eV, or 20% of their mean size.", "parts_in_r²SCAN_eV": {"initial_state": 1.35, "screening": -0.06}, "alignment_and_images_included_in_r²SCAN_eV": 0.2, "reference_sites_in_r²SCAN": [{"neighbours": "4 Si at 2.36 Å"}]}], "structure_in_r²SCAN": {"shape": "One Al lies on a 4-fold site of Si, with 3 Si at 2.41 to 2.42 Å and 1 S at 2.49 Å. One S lies on a 4-fold site of Si, with 3 Si at 2.39 Å and 1 Al at 2.49 Å. Those two atoms are 2.49 Å apart.", "largest_force_eV_per_Å": 0.01, "triplet_above_the_closed_shell_at_this_structure_and_k_point_eV": 0.87, "nearest_and_most_shifted_atoms": {"columns": "atom, x, y and z (Å from the defect's middle), and initial-state shift (eV; Al 2p, S 2p and Si 2p) from its own site in the perfect crystal, or for one of the defect's own atoms from its reference", "rows": ["Al1 -0.720 0.718 0.721 +1.52", "S2 0.720 -0.718 -0.720 +0.75", "Si3 2.063 0.730 -2.062 +1.33", "Si4 2.058 -2.063 0.730 +1.35", "Si5 -0.730 -2.064 -2.058 +1.35", "Si6 0.719 2.087 2.091 -0.24", "Si7 -2.090 2.087 -0.719 -0.24", "Si8 -2.091 -0.723 2.091 -0.23", "Si9 3.392 -0.684 -3.391 +0.41", "Si10 0.684 -3.392 -3.390 +0.41", "Si11 3.390 -3.391 -0.684 +0.41", "Si12 -3.424 0.692 3.425 +0.14", "Si13 -3.425 3.423 0.693 +0.14", "Si14 -0.692 3.423 3.425 +0.14", "Si15 0.617 2.069 -3.371 +0.41", "Si16 3.371 2.069 -0.616 +0.41", "Si17 0.614 -3.374 2.071 +0.41", "Si18 -2.071 -3.374 -0.614 +0.41"]}, "references": {"Al_Si(-1)": "One Al lies on a 4-fold site of Si, with 4 Si at 2.41 to 2.42 Å.", "S_Si(0)": "One S lies on a 4-fold site of Si, with 4 Si at 2.39 to 2.49 Å."}, "primitive_cell_Å": ["0.0000 2.7221 -2.7221", "-2.7221 -2.7221 0.0000", "0.0000 2.7221 2.7221"], "supercell_matrix": [[-3, -6, -3], [-3, 0, 3], [-3, 0, -3]], "nearest_image_Å": 16.3}, "run_times": ["r²SCAN relaxation in VASP, with core levels and a triplet's single point, 3 runs (216 atoms): 602 to 1,377 s each on 16 vCPUs (AMD EPYC).", "r²SCAN relaxation of the perfect cell in VASP, with core levels and Bader charges (216 atoms): 466 s on 16 vCPUs (AMD EPYC).", "r²SCAN single point in VASP, and its Bader charges in critic2 (216 atoms): 447 s on 16 vCPUs (Intel Xeon).", "r²SCAN single points without a core hole and with each, in VASP, from a semilocal warm-up, 4 runs (216 atoms): 481 to 1,628 s each on 16 vCPUs (AMD EPYC, Intel Xeon).", "HSE06 single point without a core hole, in VASP, from a semilocal warm-up, 4 runs (216 atoms): 1,094 to 1,414 s each on 16 vCPUs (AMD EPYC, Intel Xeon).", "HSE06 single point with a core hole, in VASP, from a semilocal warm-up, 6 runs (216 atoms): 796 to 1,351 s each on 16 vCPUs (AMD EPYC, Intel Xeon).", "PBEsol single points without a core hole and with each, in VASP, from a semilocal warm-up, 4 runs (216 atoms): 215 to 647 s each on 16 vCPUs (AMD EPYC, Intel Xeon).", "PBEsol single point without a core hole, in VASP, from a semilocal warm-up (216 atoms): 156 s on 16 vCPUs (AMD EPYC)."]}